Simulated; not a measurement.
{"material": "amorphous SiO₂/largely crystalline HfO₂ with an oxide layer of 75% Nb and 25% Ac", "family": "dipole layers between amorphous silica and largely crystalline hafnia", "design": {"dopant": "Ac", "codopant": "Nb", "share": 75}, "added_cations_1e14_per_cm2": {"Ac": 1.81, "Nb": 5.44}, "method": "Learned potentials made this structure. NEP89 quenched the two films, and PET-MAD relaxed them, and then, with every mass set to 25 u, melted the middle of the stack at 5000 K, held it at 3200 K for 4.5 ps, cooled it to 1400 K in 9 ps and then to 100 K, and relaxed it. r²SCAN at 500 eV (PAW, Γ point, dipole correction) then relaxed it for up to 12 steps, towards 0.12 eV/Å. Atoms tagged 0 stayed where the potentials put them, and those tagged 2 moved as one body. The undoped stacks' and crystalline oxides' values were calculated beforehand in the DFT code, with the same PAW files. A threshold shift is the vacuum step of a blank, which is the same stack with a layer of HfO₂, less this stack's.", "check_against_measurements": "This method missed its check: for six elements, differences between mean shifts were 0.32 V off, where 0.25 was allowed and predicting no change gives 0.44. That supports a large change's direction, and not its size. The other quantities are unchecked. No measured shift was compared for Ac. No measured shift was compared for Nb.", "limits": "There is no silicon channel, gate metal or fixed charge, and the layer was put at the interface by hand. The potentials have no explicit long-range electrostatics. PET-MAD's energies favour large dipoles more than r²SCAN's do, so it probably exaggerates differences between layers. The slab's free faces can set its gap. The melt's height is fixed by an assumed volume for each oxide, which the added thickness mostly repeats.", "note": "This is one small glass. Its step scatters from glass to glass by 0.6 to 1.2 V, depending on the layer, so only the mean of many is a prediction. A state's shares are as the DFT code divides it among the atoms, and another division would give other shares.", "zero_of_the_shifts": "The blank only adds HfO₂ to HfO₂, which should shift nothing, yet its vacuum step lies 0.26 ± 0.05 V from that of the stack with no layer, for an unknown cause. So the zero of these shifts is unsure by about that much, and those from the blank were mostly more negative than the measured ones. This layer's mean shift is negative from the blank and positive from the stack with no layer, so the calculation doesn't show which way it moves a threshold.", "threshold_shift_of_all_cells_V": {"mean": -0.181, "standard_error": 0.074, "cells": 128, "mean_from_the_stack_with_no_layer": 0.084}, "r2SCAN": {"vacuum_step_hafnia_less_silica_eV": -2.556, "slab_gap_eV": 2.574, "highest_filled_state_shares": {"O": 0.95, "Si": 0.03, "Hf": 0.0, "Nb": 0.0, "Ac": 0.02}, "lowest_empty_state_shares": {"O": 0.31, "Si": 0.0, "Hf": 0.04, "Nb": 0.64, "Ac": 0.0}, "threshold_shift_V": 0.726, "largest_force_left_eV_per_angstrom": 0.093, "dopants": {"Ac": {"effective_coordination_number": 5.66, "oxygen_bond_angstrom": 2.5, "share_of_its_oxygens_on_Si": 0.54, "share_of_its_oxygens_on_Hf": 0.08}, "Nb": {"effective_coordination_number": 4.42, "oxygen_bond_angstrom": 1.898, "share_of_its_oxygens_on_Si": 0.24, "share_of_its_oxygens_on_Hf": 0.48}}, "Si_O_Si_bridges": 41, "oxygens_on_one_Si": 14, "O_O_bonds": 0}, "structure_from_the_learned_potentials": {"cell_angstrom": [10.5, 10.5, 30.0], "elements": "O O Si O O Si O O O O Si Si O Si O O Si Si Si O Si O O O Si Si O O O O Si Si O O O O Si O O O O O Si O Si Si O Si O O O O Si O O O O O O O O Si O Si Si Si O O Si O O O O O Hf O O O O O O Hf Hf Hf Hf O Hf Hf O O O O O O O Hf O Hf O O O O O O Hf O Hf Hf O O Hf O Hf O O O O O Hf Hf Hf O O Hf O O O Hf O O O Hf Hf O O Hf O O O O Hf Hf O O Nb O O Ac O Ac O O O Nb O O O O Nb O O Nb O Nb O O Nb O O O", "tags": "10011100110111100111001010010100011010000001010000110001011001111111010121122121211112211111222221211221122211222122111111112222111221221211222211111111111111111111111111", "positions_angstrom": [[1.85, 4.056, 9.736], [4.109, 6.675, 7.546], [1.584, 4.051, 8.069], [6.848, 7.778, 12.279], [6.609, 4.106, 11.17], [2.94, 3.008, 10.372], [2.352, 7.379, 5.792], [8.678, 5.124, 7.686], [2.481, 1.533, 9.825], [8.75, 3.463, 9.761], [1.629, 8.667, 6.513], [8.204, 3.694, 11.278], [10.265, 0.36, 12.225], [2.065, 8.5, 9.686], [7.786, 10.251, 12.658], [1.655, 8.47, 8.139], [7.398, 9.168, 8.602], [3.077, 6.42, 11.714], [7.829, 8.894, 11.741], [10.279, 2.361, 16.974], [3.836, 0.393, 6.371], [2.869, 3.189, 7.601], [1.987, 5.559, 12.462], [0.127, 3.354, 7.905], [0.67, 3.694, 16.556], [7.943, 5.652, 6.322], [7.91, 9.407, 5.502], [0.857, 9.205, 10.484], [6.96, 10.434, 7.682], [2.454, 7.089, 10.357], [5.672, 6.67, 7.965], [6.789, 10.482, 6.061], [5.194, 10.15, 5.821], [3.367, 9.426, 9.804], [6.757, 0.519, 15.52], [5.534, 3.272, 6.727], [0.194, 9.331, 11.94], [0.074, 8.82, 6.025], [6.182, 8.06, 8.661], [6.534, 6.389, 6.634], [7.602, 4.289, 5.45], [2.514, 9.981, 6.119], [3.943, 3.288, 6.371], [4.791, 0.814, 10.666], [9.007, 8.393, 6.228], [5.459, 0.401, 14.592], [3.984, 0.674, 7.976], [2.973, 6.073, 6.54], [8.116, 2.613, 7.352], [3.692, 1.853, 5.617], [8.364, 2.258, 12.032], [4.384, 3.528, 9.824], [9.042, 3.619, 8.2], [3.614, 4.779, 5.717], [7.008, 1.477, 5.416], [4.507, 5.686, 11.313], [8.846, 6.849, 5.675], [3.333, 2.623, 11.956], [9.132, 1.292, 14.406], [8.65, 8.45, 7.826], [5.913, 5.393, 8.934], [3.675, 0.47, 9.526], [9.393, 8.338, 11.967], [8.861, 0.964, 12.839], [4.222, 1.238, 12.14], [5.38, 4.701, 10.316], [8.981, 4.827, 12.058], [5.49, 1.205, 13.142], [7.038, 2.917, 6.186], [7.739, 9.415, 10.165], [1.665, 5.462, 7.291], [3.158, 0.095, 12.731], [0.408, 6.049, 24.577], [8.8, 6.014, 17.3], [2.597, 4.377, 20.49], [8.048, 7.79, 22.568], [5.327, 0.795, 22.763], [0.803, 4.376, 18.1], [8.092, 2.538, 24.523], [6.64, 9.612, 20.747], [0.402, 2.549, 24.582], [10.336, 9.681, 19.018], [2.547, 7.725, 20.402], [10.106, 5.93, 19.014], [5.207, 6.029, 19.006], [0.4, 9.552, 24.583], [6.8, 4.29, 24.15], [7.711, 7.866, 20.453], [9.198, 9.599, 20.812], [3.519, 7.306, 18.673], [3.274, 7.331, 15.59], [6.626, 6.11, 20.57], [8.048, 4.288, 22.565], [8.092, 9.535, 24.529], [5.327, 4.295, 22.76], [1.55, 7.8, 24.154], [0.077, 0.797, 22.766], [2.407, 0.845, 20.432], [2.798, 7.806, 22.567], [3.984, 9.4, 20.747], [3.865, 0.874, 19.125], [8.048, 0.787, 22.57], [5.327, 7.798, 22.762], [9.179, 2.473, 20.931], [5.124, 2.605, 19.229], [0.075, 7.8, 22.767], [4.212, 2.545, 23.049], [6.798, 7.79, 24.153], [8.995, 0.931, 18.871], [3.866, 4.356, 19.004], [1.548, 0.8, 24.157], [8.097, 6.034, 24.523], [9.463, 2.544, 23.052], [6.32, 0.749, 18.879], [5.651, 2.543, 24.577], [2.843, 9.551, 24.528], [2.186, 3.236, 16.197], [3.864, 2.623, 20.939], [7.678, 4.29, 20.532], [10.319, 2.515, 19.1], [8.519, 1.184, 16.238], [1.376, 2.742, 20.428], [7.517, 5.198, 14.94], [7.773, 0.839, 20.49], [2.798, 4.298, 22.564], [2.848, 6.05, 24.518], [2.846, 2.553, 24.526], [9.465, 6.044, 23.051], [1.159, 8.292, 18.022], [7.305, 7.974, 15.681], [1.325, 6.066, 20.189], [9.461, 9.547, 23.055], [6.797, 0.79, 24.155], [3.885, 6.1, 20.939], [5.654, 6.043, 24.574], [4.215, 6.046, 23.046], [9.143, 7.858, 18.883], [0.077, 4.294, 22.766], [9.156, 6.086, 20.841], [1.409, 9.422, 20.475], [1.553, 4.297, 24.152], [4.211, 9.547, 23.053], [5.65, 9.543, 24.581], [2.798, 0.804, 22.571], [7.378, 4.803, 16.673], [6.598, 2.523, 20.716], [6.146, 7.997, 18.972], [10.389, 5.922, 13.479], [1.2, 8.719, 13.076], [5.744, 6.744, 14.1], [9.295, 9.813, 17.004], [7.702, 2.962, 16.709], [5.807, 5.846, 17.047], [3.994, 3.01, 15.747], [4.169, 1.211, 15.215], [4.892, 9.37, 14.373], [4.351, 9.415, 17.501], [6.421, 4.267, 18.916], [2.942, 9.111, 13.867], [3.612, 7.58, 12.798], [9.07, 4.207, 19.108], [5.21, 9.743, 19.211], [0.049, 4.579, 15.422], [2.822, 8.428, 16.952], [10.075, 7.596, 15.293], [2.236, 9.656, 15.563], [8.863, 7.954, 16.529], [4.698, 4.299, 14.726], [1.044, 0.815, 18.899], [5.019, 2.829, 17.228]]}, "structure_after_r2SCAN": {"cell_angstrom": [10.5, 10.5, 30.0], "elements": "O O Si O O Si O O O O Si Si O Si O O Si Si Si O Si O O O Si Si O O O O Si Si O O O O Si O O O O O Si O Si Si O Si O O O O Si O O O O O O O O Si O Si Si Si O O Si O O O O O Hf O O O O O O Hf Hf Hf Hf O Hf Hf O O O O O O O Hf O Hf O O O O O O Hf O Hf Hf O O Hf O Hf O O O O O Hf Hf Hf O O Hf O O O Hf O O O Hf Hf O O Hf O O O O Hf Hf O O Nb O O Ac O Ac O O O Nb O O O O Nb O O Nb O Nb O O Nb O O O", "tags": "10011100110111100111001010010100011010000001010000110001011001111111010121122121211112211111222221211221122211222122111111112222111221221211222211111111111111111111111111", "positions_angstrom": [[1.815, 4.119, 9.729], [4.109, 6.675, 7.546], [1.584, 4.051, 8.069], [6.79, 7.967, 12.184], [6.554, 4.2, 11.181], [2.914, 3.092, 10.357], [2.352, 7.379, 5.792], [8.678, 5.124, 7.686], [2.476, 1.605, 9.828], [8.706, 3.475, 9.745], [1.629, 8.667, 6.513], [8.155, 3.839, 11.228], [10.214, 0.57, 12.134], [2.012, 8.609, 9.68], [7.755, 10.428, 12.621], [1.655, 8.47, 8.139], [7.398, 9.168, 8.602], [3.054, 6.556, 11.686], [7.787, 9.078, 11.697], [10.197, 2.852, 16.776], [3.836, 0.393, 6.371], [2.869, 3.189, 7.601], [2.032, 5.692, 12.516], [0.127, 3.354, 7.905], [0.575, 4.193, 16.369], [7.943, 5.652, 6.322], [7.91, 9.407, 5.502], [0.78, 9.398, 10.368], [6.96, 10.434, 7.682], [2.317, 7.198, 10.382], [5.672, 6.67, 7.965], [6.789, 10.482, 6.061], [5.194, 10.15, 5.821], [3.327, 9.509, 9.856], [6.652, 0.87, 15.515], [5.534, 3.272, 6.727], [0.137, 9.55, 11.825], [0.074, 8.82, 6.025], [6.182, 8.06, 8.661], [6.534, 6.389, 6.634], [7.602, 4.289, 5.45], [2.514, 9.981, 6.119], [3.943, 3.288, 6.371], [4.809, 0.936, 10.62], [9.007, 8.393, 6.228], [5.367, 0.698, 14.569], [3.984, 0.674, 7.976], [2.973, 6.073, 6.54], [8.116, 2.613, 7.352], [3.692, 1.853, 5.617], [8.29, 2.451, 12.052], [4.348, 3.618, 9.812], [9.042, 3.619, 8.2], [3.614, 4.779, 5.717], [7.008, 1.477, 5.416], [4.468, 5.84, 11.24], [8.846, 6.849, 5.675], [3.319, 2.765, 11.942], [9.106, 1.501, 14.345], [8.65, 8.45, 7.826], [5.913, 5.393, 8.934], [3.666, 0.538, 9.524], [9.357, 8.534, 11.921], [8.818, 1.149, 12.789], [4.243, 1.404, 12.075], [5.337, 4.785, 10.318], [8.965, 5.015, 11.89], [5.494, 1.413, 13.088], [7.038, 2.917, 6.186], [7.733, 9.552, 10.126], [1.665, 5.462, 7.291], [3.16, 0.271, 12.621], [0.172, 6.608, 24.28], [8.721, 6.547, 17.07], [2.416, 4.918, 20.172], [7.812, 8.349, 22.271], [5.092, 1.353, 22.466], [0.724, 4.858, 17.939], [7.856, 3.097, 24.226], [6.425, 10.164, 20.46], [0.166, 3.108, 24.285], [10.158, 10.189, 18.817], [2.335, 8.241, 20.079], [9.96, 6.48, 18.78], [5.066, 6.556, 18.642], [0.165, 10.11, 24.287], [6.564, 4.848, 23.853], [7.482, 8.405, 20.155], [8.977, 10.166, 20.55], [3.349, 7.734, 18.388], [3.097, 7.717, 15.392], [6.435, 6.637, 20.247], [7.812, 4.846, 22.268], [7.856, 10.094, 24.232], [5.091, 4.853, 22.463], [1.314, 8.359, 23.858], [-0.159, 1.356, 22.469], [2.229, 1.382, 20.15], [2.562, 8.364, 22.271], [3.779, 9.948, 20.437], [3.679, 1.434, 18.828], [7.812, 1.345, 22.273], [5.091, 8.356, 22.465], [8.963, 3.022, 20.642], [4.942, 3.146, 18.917], [-0.161, 8.358, 22.471], [3.976, 3.104, 22.752], [6.562, 8.349, 23.856], [8.797, 1.463, 18.575], [3.729, 4.9, 18.72], [1.312, 1.358, 23.861], [7.861, 6.593, 24.226], [9.227, 3.103, 22.755], [6.133, 1.285, 18.575], [5.415, 3.102, 24.28], [2.607, 10.11, 24.231], [2.07, 3.77, 15.927], [3.675, 3.175, 20.643], [7.505, 4.822, 20.226], [10.16, 3.048, 18.859], [8.424, 1.587, 16.145], [1.192, 3.264, 20.196], [7.469, 5.51, 14.784], [7.555, 1.387, 20.187], [2.563, 4.856, 22.267], [2.612, 6.608, 24.221], [2.61, 3.111, 24.229], [9.229, 6.602, 22.754], [0.989, 8.645, 17.975], [7.372, 8.46, 15.328], [1.128, 6.582, 19.999], [9.225, 10.105, 22.758], [6.561, 1.348, 23.858], [3.671, 6.642, 20.664], [5.419, 6.602, 24.277], [3.979, 6.605, 22.749], [8.942, 8.385, 18.662], [-0.159, 4.853, 22.469], [8.949, 6.61, 20.57], [1.224, 9.966, 20.261], [1.317, 4.856, 23.856], [3.975, 10.106, 22.756], [5.414, 10.101, 24.284], [2.562, 1.362, 22.274], [7.358, 5.216, 16.517], [6.396, 3.067, 20.426], [5.962, 8.548, 18.671], [10.325, 6.262, 13.243], [1.169, 8.934, 12.93], [5.65, 7.06, 14.036], [9.304, 10.271, 16.829], [7.596, 3.377, 16.571], [5.764, 6.356, 16.748], [3.853, 3.422, 15.421], [4.077, 1.572, 15.096], [4.786, 9.669, 14.384], [4.079, 9.881, 17.289], [6.286, 4.779, 18.607], [2.888, 9.306, 13.736], [3.585, 7.814, 12.672], [8.908, 4.747, 18.806], [5.004, 10.292, 18.918], [-0.154, 5.102, 15.335], [2.58, 8.832, 16.731], [10.167, 8.034, 15.145], [2.061, 10.033, 15.385], [8.861, 8.428, 16.265], [4.612, 4.641, 14.38], [0.85, 1.328, 18.671], [4.86, 3.398, 16.928]]}, "run_times": ["melt and quench of 2 cells with the learned potential PET-MAD, 64 runs (170 atoms): 3,037 to 6,193 s each on 4 vCPUs (AMD EPYC, Intel Xeon).", "r²SCAN relaxation, 128 runs (170 atoms): 350 to 2,711 s each on 16 vCPUs (AMD EPYC, Intel Xeon).", "HSE06 single point, 4 runs (170 atoms): 1,071 to 3,193 s each on 16 vCPUs (AMD EPYC, Intel Xeon)."]}